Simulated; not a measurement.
{"material": "amorphous SiO₂/largely crystalline HfO₂ with an oxide layer of 75% Ga and 25% Al", "family": "dipole layers between amorphous silica and largely crystalline hafnia", "design": {"dopant": "Al", "codopant": "Ga", "share": 75}, "added_cations_1e14_per_cm2": {"Al": 1.81, "Ga": 5.44}, "method": "Learned potentials made this structure. NEP89 quenched the two films, and PET-MAD relaxed them, and then, with every mass set to 25 u, melted the middle of the stack at 5000 K, held it at 3200 K for 4.5 ps, cooled it to 1400 K in 9 ps and then to 100 K, and relaxed it. r²SCAN at 500 eV (PAW, Γ point, dipole correction) then relaxed it for up to 12 steps, towards 0.12 eV/Å. Atoms tagged 0 stayed where the potentials put them, and those tagged 2 moved as one body. The undoped stacks' and crystalline oxides' values were calculated beforehand in the DFT code, with the same PAW files. A threshold shift is the vacuum step of a blank, which is the same stack with a layer of HfO₂, less this stack's.", "check_against_measurements": "This method missed its check: for six elements, differences between mean shifts were 0.32 V off, where 0.25 was allowed and predicting no change gives 0.44. That supports a large change's direction, and not its size. The other quantities are unchecked. Measured with Al alone, in other stacks: +40 mV for each 10¹⁴/cm² (Suarez-Segovia et al., IEEE Electron Device Letters), and +0.12 V for 0.56 nm of its oxide (Zheng et al., IEEE Transactions on Electron Devices, 2022). No measured shift was compared for Ga.", "limits": "There is no silicon channel, gate metal or fixed charge, and the layer was put at the interface by hand. The potentials have no explicit long-range electrostatics. PET-MAD's energies favour large dipoles more than r²SCAN's do, so it probably exaggerates differences between layers. The slab's free faces can set its gap. The melt's height is fixed by an assumed volume for each oxide, which the added thickness mostly repeats.", "note": "This is one small glass. Its step scatters from glass to glass by 0.6 to 1.2 V, depending on the layer, so only the mean of many is a prediction. A state's shares are as the DFT code divides it among the atoms, and another division would give other shares.", "zero_of_the_shifts": "The blank only adds HfO₂ to HfO₂, which should shift nothing, yet its vacuum step lies 0.26 ± 0.05 V from that of the stack with no layer, for an unknown cause. So the zero of these shifts is unsure by about that much, and those from the blank were mostly more negative than the measured ones.", "threshold_shift_of_all_cells_V": {"mean": 0.098, "standard_error": 0.073, "cells": 128, "mean_from_the_stack_with_no_layer": 0.363}, "r2SCAN": {"vacuum_step_hafnia_less_silica_eV": -2.15, "slab_gap_eV": 3.537, "highest_filled_state_shares": {"O": 0.95, "Si": 0.02, "Hf": 0.0, "Al": 0.01, "Ga": 0.02}, "lowest_empty_state_shares": {"O": 0.4, "Si": 0.0, "Hf": 0.58, "Al": 0.0, "Ga": 0.01}, "threshold_shift_V": 0.328, "largest_force_left_eV_per_angstrom": 0.095, "dopants": {"Al": {"effective_coordination_number": 3.78, "oxygen_bond_angstrom": 1.746, "share_of_its_oxygens_on_Si": 0.38, "share_of_its_oxygens_on_Hf": 0.38}, "Ga": {"effective_coordination_number": 3.73, "oxygen_bond_angstrom": 1.851, "share_of_its_oxygens_on_Si": 0.44, "share_of_its_oxygens_on_Hf": 0.44}}, "Si_O_Si_bridges": 42, "oxygens_on_one_Si": 12, "O_O_bonds": 0}, "structure_from_the_learned_potentials": {"cell_angstrom": [10.5, 10.5, 29.0], "elements": "O O Si O O O O O O Si Si Si Si O O Si O Si O O O Si Si O O Si O O Si O O O O Si O Si Si O O Si O O O O O O O O Si O O O Si O O O O Si Si Si Si O Si Si O O O O O Si O O Hf O O Hf O Hf Hf O O O Hf Hf O O Hf O Hf O Hf O O O Hf O Hf O O O O O Hf O O O O O O O O O O O O O O O O Hf O O Hf Hf O O O Hf O O Hf Hf O O O Hf O O Hf Hf O Hf Hf Hf Al O O Ga Ga Al O O O Ga O O O Ga O Ga Ga O O O", "tags": "11001001010010001110111011101010100111100110100101100101011000010011101021212121212121112222221211111221222211121111211111121122221122221221212211111111111111111111", "positions_angstrom": [[7.837, 2.509, 11.915], [4.401, 8.523, 10.159], [0.344, 5.976, 6.411], [9.718, 9.804, 5.6], [3.476, 4.351, 10.072], [4.152, 6.838, 8.098], [7.251, 0.693, 5.484], [8.398, 4.968, 11.234], [0.529, 8.757, 7.718], [7.129, 9.093, 11.279], [0.458, 9.596, 9.09], [3.5, 6.407, 6.671], [4.2, 9.101, 11.671], [6.832, 5.11, 6.961], [0.654, 3.058, 8.142], [5.507, 4.121, 6.829], [6.958, 10.08, 9.99], [9.971, 9.456, 11.718], [7.877, 6.087, 9.067], [6.113, 8.684, 8.103], [1.99, 6.288, 10.976], [5.028, 3.979, 9.908], [7.335, 5.954, 10.55], [4.323, 5.068, 6.214], [0.517, 0.226, 11.878], [1.949, 0.309, 11.042], [3.945, 5.434, 12.496], [5.189, 3.599, 8.337], [0.61, 2.13, 9.472], [5.562, 2.706, 5.957], [7.25, 7.484, 11.102], [8.28, 10.356, 7.687], [5.859, 1.383, 13.172], [6.818, 10.139, 8.37], [4.544, 0.043, 5.567], [9.069, 3.518, 11.625], [2.812, 4.954, 11.411], [5.759, 9.292, 12.231], [9.791, 9.132, 10.101], [5.759, 1.071, 6.121], [3.595, 9.379, 7.718], [2.83, 7.411, 15.859], [5.439, 2.77, 10.916], [9.48, 6.137, 7.34], [1.929, 3.887, 12.171], [8.721, 3.647, 7.691], [3.735, 7.748, 5.709], [1.807, 9.495, 10.042], [0.486, 8.895, 6.084], [9.946, 2.776, 10.416], [0.122, 8.271, 12.571], [1.92, 6.02, 6.888], [4.563, 8.34, 8.522], [6.058, 4.071, 13.175], [1.916, 9.595, 5.639], [5.877, 5.283, 10.401], [0.292, 7.362, 5.514], [4.556, 0.239, 16.102], [6.282, 2.68, 12.326], [8.717, 0.44, 6.216], [3.476, 9.358, 6.09], [0.119, 4.393, 5.932], [10.071, 3.192, 6.926], [4.916, 5.094, 13.737], [9.642, 1.796, 6.214], [0.574, 0.648, 8.714], [1.947, 1.786, 10.362], [9.852, 3.829, 12.952], [3.36, 8.165, 12.788], [8.234, 5.179, 7.828], [8.399, 9.676, 12.111], [5.866, 0.78, 7.717], [6.654, 5.894, 21.99], [8.296, 5.64, 17.981], [4.905, 7.007, 21.699], [6.616, 6.81, 18.306], [6.653, 4.521, 23.462], [4.889, 4.118, 19.436], [1.407, 3.23, 23.09], [4.768, 9.552, 14.977], [3.156, 4.521, 23.46], [6.635, 0.328, 19.699], [8.405, 8.48, 23.086], [3.024, 1.485, 18.122], [1.408, 9.736, 21.503], [10.232, 8.238, 16.149], [8.523, 4.188, 19.374], [10.26, 3.059, 19.74], [3.154, 5.894, 21.987], [3.154, 9.771, 23.462], [10.155, 0.647, 21.986], [10.155, 4.524, 23.462], [3.155, 2.08, 23.516], [6.655, 7.33, 23.514], [1.39, 9.251, 19.428], [1.406, 4.485, 21.506], [9.915, 6.956, 17.954], [8.676, 0.226, 17.544], [10.298, 5.604, 19.635], [6.676, 8.261, 19.735], [0.203, 5.707, 16.485], [8.403, 4.485, 21.507], [8.405, 3.23, 23.089], [6.712, 3.572, 16.302], [10.155, 2.082, 23.514], [3.154, 7.33, 23.512], [4.905, 1.759, 21.699], [10.155, 7.333, 23.514], [8.742, 2.828, 17.777], [4.557, 10.468, 17.731], [3.14, 2.997, 19.657], [8.403, 9.735, 21.502], [5.069, 5.379, 17.733], [9.974, 8.39, 19.469], [8.097, 8.176, 17.628], [3.263, 1.158, 16.07], [8.404, 7.01, 21.698], [4.713, 2.789, 17.701], [6.553, 5.582, 19.9], [6.87, 2.091, 17.473], [1.394, 7.599, 18.138], [3.205, 0.328, 19.847], [1.524, 4.218, 19.428], [6.655, 0.644, 21.989], [9.992, 0.372, 19.896], [3.218, 8.298, 19.584], [10.154, 9.773, 23.455], [1.406, 8.48, 23.086], [4.905, 9.732, 21.505], [1.406, 1.762, 21.699], [8.268, 9.576, 19.375], [10.22, 1.554, 18.316], [4.906, 4.483, 21.504], [6.656, 2.08, 23.515], [6.656, 9.771, 23.461], [4.906, 8.478, 23.088], [1.313, 2.767, 17.761], [8.405, 1.761, 21.698], [3.155, 0.645, 21.99], [3.252, 6.852, 18.029], [1.405, 7.01, 21.697], [4.929, 9.415, 19.42], [10.154, 5.896, 21.99], [4.906, 3.229, 23.088], [5.064, 4.074, 16.441], [4.996, 7.928, 17.822], [5.413, 6.564, 14.3], [1.589, 7.263, 12.397], [4.129, 7.818, 14.562], [0.908, 4.249, 13.497], [6.053, 0.905, 15.942], [2.393, 4.992, 17.663], [7.847, 9.601, 14.706], [1.324, 4.199, 16.401], [1.324, 0.191, 18.023], [3.243, 5.625, 19.845], [4.186, 4.407, 15.024], [6.442, 0.043, 14.181], [1.207, 6.12, 13.845], [1.003, 7.056, 15.428], [8.728, 9.317, 16.19], [3.382, 0.008, 11.74], [6.707, 3.128, 19.31], [1.241, 3.36, 14.921]]}, "structure_after_r2SCAN": {"cell_angstrom": [10.5, 10.5, 29.0], "elements": "O O Si O O O O O O Si Si Si Si O O Si O Si O O O Si Si O O Si O O Si O O O O Si O Si Si O O Si O O O O O O O O Si O O O Si O O O O Si Si Si Si O Si Si O O O O O Si O O Hf O O Hf O Hf Hf O O O Hf Hf O O Hf O Hf O Hf O O O Hf O Hf O O O O O Hf O O O O O O O O O O O O O O O O Hf O O Hf Hf O O O Hf O O Hf Hf O O O Hf O O Hf Hf O Hf Hf Hf Al O O Ga Ga Al O O O Ga O O O Ga O Ga Ga O O O", "tags": "11001001010010001110111011101010100111100110100101100101011000010011101021212121212121112222221211111221222211121111211111121122221122221221212211111111111111111111", "positions_angstrom": [[7.732, 2.445, 11.722], [4.409, 8.519, 10.155], [0.344, 5.976, 6.411], [9.718, 9.804, 5.6], [3.446, 4.355, 9.986], [4.152, 6.838, 8.098], [7.251, 0.693, 5.484], [8.433, 4.932, 11.286], [0.529, 8.757, 7.718], [7.122, 9.042, 11.251], [0.458, 9.596, 9.09], [3.5, 6.407, 6.671], [4.176, 9.058, 11.664], [6.832, 5.11, 6.961], [0.654, 3.058, 8.142], [5.507, 4.121, 6.829], [6.941, 10.061, 9.995], [9.948, 9.458, 11.708], [7.871, 6.027, 9.102], [6.113, 8.684, 8.103], [2.089, 6.424, 10.839], [4.991, 3.934, 9.905], [7.341, 5.884, 10.587], [4.323, 5.068, 6.214], [0.506, 0.21, 11.897], [1.939, 0.295, 11.057], [3.743, 5.172, 12.503], [5.189, 3.599, 8.337], [0.611, 2.123, 9.47], [5.562, 2.706, 5.957], [7.251, 7.434, 11.109], [8.28, 10.356, 7.687], [5.9, 1.245, 13.126], [6.818, 10.139, 8.37], [4.544, 0.043, 5.567], [9.013, 3.419, 11.601], [2.691, 4.976, 11.256], [5.753, 9.222, 12.232], [9.778, 9.141, 10.094], [5.759, 1.071, 6.121], [3.595, 9.379, 7.718], [2.83, 7.171, 15.768], [5.288, 2.672, 10.889], [9.48, 6.137, 7.34], [1.54, 4.04, 11.798], [8.721, 3.647, 7.691], [3.735, 7.748, 5.709], [1.794, 9.485, 10.058], [0.486, 8.895, 6.084], [9.91, 2.71, 10.397], [0.082, 8.253, 12.548], [1.92, 6.02, 6.888], [4.563, 8.34, 8.522], [5.987, 3.915, 13.118], [1.916, 9.595, 5.639], [5.888, 5.184, 10.471], [0.292, 7.362, 5.514], [4.592, 0.005, 15.994], [6.211, 2.547, 12.242], [8.717, 0.44, 6.216], [3.476, 9.358, 6.09], [0.119, 4.393, 5.932], [10.071, 3.192, 6.926], [4.819, 4.896, 13.667], [9.642, 1.796, 6.214], [0.574, 0.648, 8.714], [1.944, 1.768, 10.378], [9.717, 3.587, 13.009], [3.337, 8.084, 12.74], [8.234, 5.179, 7.828], [8.371, 9.667, 12.096], [5.866, 0.78, 7.717], [6.7, 5.562, 21.876], [8.341, 5.357, 17.9], [4.951, 6.675, 21.585], [6.656, 6.526, 18.215], [6.699, 4.188, 23.348], [4.924, 3.827, 19.324], [1.453, 2.898, 22.976], [4.766, 9.326, 14.878], [3.202, 4.189, 23.347], [6.676, 0.024, 19.606], [8.452, 8.148, 22.972], [3.058, 1.204, 18.015], [1.454, 9.403, 21.389], [10.235, 7.977, 16.07], [8.576, 3.882, 19.258], [10.323, 2.744, 19.617], [3.2, 5.562, 21.873], [3.201, 9.438, 23.348], [10.201, 0.315, 21.872], [10.201, 4.191, 23.348], [3.202, 1.748, 23.402], [6.702, 6.998, 23.401], [1.427, 8.95, 19.317], [1.453, 4.152, 21.392], [9.949, 6.669, 17.833], [8.714, -0.058, 17.426], [10.35, 5.293, 19.527], [6.719, 7.964, 19.638], [0.269, 5.431, 16.374], [8.45, 4.153, 21.393], [8.452, 2.898, 22.975], [6.746, 3.334, 16.186], [10.201, 1.75, 23.4], [3.2, 6.997, 23.398], [4.951, 1.426, 21.585], [10.201, 7.001, 23.4], [8.793, 2.552, 17.663], [4.581, 10.199, 17.617], [3.161, 2.699, 19.534], [8.45, 9.402, 21.388], [5.116, 5.108, 17.64], [10.004, 8.089, 19.357], [8.119, 7.894, 17.523], [3.299, 0.93, 15.974], [8.451, 6.677, 21.584], [4.758, 2.526, 17.596], [6.583, 5.28, 19.796], [6.92, 1.846, 17.335], [1.428, 7.308, 18.043], [3.258, 0.025, 19.739], [1.558, 3.934, 19.29], [6.701, 0.312, 21.875], [10.028, 0.075, 19.775], [3.257, 8.0, 19.476], [10.2, 9.441, 23.341], [1.452, 8.148, 22.972], [4.951, 9.4, 21.391], [1.453, 1.429, 21.585], [8.308, 9.284, 19.259], [10.264, 1.262, 18.187], [4.952, 4.15, 21.39], [6.702, 1.748, 23.401], [6.702, 9.439, 23.347], [4.952, 8.146, 22.974], [1.341, 2.494, 17.579], [8.451, 1.429, 21.584], [3.201, 0.312, 21.876], [3.291, 6.574, 17.912], [1.451, 6.678, 21.583], [4.966, 9.124, 19.302], [10.2, 5.563, 21.876], [4.952, 2.897, 22.974], [5.1, 3.822, 16.346], [5.038, 7.654, 17.721], [5.345, 6.37, 14.165], [1.529, 7.24, 12.3], [4.093, 7.628, 14.459], [0.791, 4.179, 13.33], [6.088, 0.656, 15.833], [2.46, 4.701, 17.543], [7.775, 9.287, 14.629], [1.438, 3.934, 16.222], [1.375, -0.093, 17.926], [3.281, 5.323, 19.734], [4.163, 4.215, 14.994], [6.444, -0.193, 14.029], [1.107, 6.029, 13.69], [1.008, 6.828, 15.333], [8.716, 9.032, 16.075], [3.367, -0.032, 11.765], [6.754, 2.841, 19.186], [1.409, 3.273, 14.645]]}, "run_times": ["melt and quench of 2 cells with the learned potential PET-MAD, 64 runs (164 atoms): 2,758 to 4,999 s each on 4 vCPUs (AMD EPYC, Intel Xeon).", "r²SCAN relaxation, 128 runs (164 atoms): 114 to 558 s each on 16 vCPUs (AMD EPYC, Intel Xeon).", "HSE06 single point, 4 runs (164 atoms): 427 to 525 s each on 16 vCPUs (AMD EPYC)."]}